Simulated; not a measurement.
{"formula": "LaTiTaO6", "space_group": "C2", "property": "electronic permittivity and Born charges", "method": {"name": "HSE06 perturbation theory, with the ions held, on the structure from r²SCAN", "program": "dft", "known_error": "In our tests of HSE06 on 19 crystals without moments, the electronic permittivity was typically 2% from the measured one, and at worst 35% too low."}, "notes": ["The indices and the reflectance, at normal incidence, hold well below the gap and above the vibrations, and the polarisability is by Clausius and Mossotti's relation. A single permittivity is a mean over directions, and the single index and the reflectance follow from the mean electronic permittivity. The principal indices are listed lowest first, and the birefringence is their spread.", "Tensors have x along a and y in the plane of a and b, and a Born tensor is that of the atom at its site's listed position, with a row for each direction of the field. An element's sites are numbered in the structure's order.", "The structure's stability wasn't tested in HSE06.", "The values leave out spin–orbit coupling.", "The remaining notes are on the crystal's structure and ground state.", "In a wide-gap oxide of Ti, V, Nb, Ta, Mo or W, the gap in r²SCAN is typically 0 to 15% below the measured edge of absorption, by our tests."], "values": {"electronic_permittivity": 4.26, "refractive_index": 2.06, "principal_refractive_indices": [1.932, 2.113, 2.141], "birefringence": 0.209, "reflectance_below_the_gap": 0.121, "electronic_polarisability_Å3_per_formula_unit": 14.8, "electronic_permittivity_tensor": [[3.94, 0, -0.37], [0, 4.46, 0], [-0.37, 0, 4.37]], "born_charges_e": [{"site": "La1", "mean": 4.57, "tensor": [[5.17, 0, 0.05], [0, 4.18, 0], [0.05, 0, 4.35]]}, {"site": "La2", "mean": 4.57, "tensor": [[5.16, 0, 0.15], [0, 4.22, 0], [0.09, 0, 4.33]]}, {"site": "Ti", "mean": 4.98, "tensor": [[3.87, 0.18, -1.01], [0.17, 5.7, -0.26], [-1.0, 0.35, 5.36]]}, {"site": "Ta", "mean": 5.94, "tensor": [[4.63, -0.22, -1.15], [-0.07, 6.77, 0.18], [-1.11, -0.44, 6.42]]}, {"site": "O1", "mean": -2.58, "tensor": [[-2.25, -0.63, 0.04], [-0.7, -2.22, 0.18], [0.08, 0.19, -3.26]]}, {"site": "O2", "mean": -2.6, "tensor": [[-2.15, 0.57, -0.02], [0.63, -2.22, -0.17], [-0.01, -0.22, -3.44]]}, {"site": "O3", "mean": -2.56, "tensor": [[-1.77, -1.05, 0.37], [-1.07, -2.58, 0.45], [0.26, 0.29, -3.32]]}, {"site": "O4", "mean": -2.55, "tensor": [[-1.74, 0.98, 0.35], [1.0, -2.45, -0.36], [0.3, -0.23, -3.47]]}, {"site": "O5", "mean": -2.58, "tensor": [[-2.9, 0.58, 0.68], [0.45, -3.52, -0.53], [0.7, -0.23, -1.32]]}, {"site": "O6", "mean": -2.61, "tensor": [[-2.86, -0.46, 0.63], [-0.35, -3.68, 0.51], [0.7, 0.18, -1.31]]}]}, "structure": {"cell": {"a": 11.226, "b": 8.861, "c": 5.272, "beta": 115.09}, "sites": [["La", "2a", 0, 0, 0], ["La", "2b", 0, 0.3877, 0.5], ["Ti", "4c", 0.2365, 0.6112, 0.2022], ["Ta", "4c", 0.2336, 0.7755, 0.6989], ["O", "4c", 0.1405, 0.1536, 0.4007], ["O", "4c", 0.1411, 0.2347, 0.8997], ["O", "4c", 0.1418, 0.6124, 0.7944], ["O", "4c", 0.1413, 0.7723, 0.2887], ["O", "4c", 0.1412, 0.9398, 0.7733], ["O", "4c", 0.146, 0.4515, 0.2789]], "relaxed_in": "r²SCAN", "starting_structure": "a calculated one from the Materials Project"}, "ground_state": {"method": "r²SCAN", "program": "dft", "energy_above_hull_meV_per_atom": 16, "magnetic_order": "none"}, "notes_on_the_results": {"notes": ["The remaining notes are on the crystal's structure and ground state.", "The crystal lies 16 meV per atom above another structure of this formula, one from the Materials Project in space group Pna2_1."]}, "run_times": {"this_property": ["HSE06 single point (18 atoms, 12 k-points): 29 s on 16 vCPUs (Intel Xeon).", "HSE06 DFPT permittivity and Born charges with their ground state (18 atoms, 12 k-points, further k-points of its own for the field's response): 73 s on 16 vCPUs (Intel Xeon).", "Together these used 27 vCPU-minutes."]}}